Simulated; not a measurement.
{"material": "amorphous Ge₂₁In₂₀P₁₂Se₄₇", "nominal_atomic_percent": {"Ge": 21.0, "In": 20.0, "P": 12.0, "Se": 47.0}, "how_its_cells_were_made": "A learned potential (a NEP) cooled 6 melts of about 100 atoms (starting temperature 1200 K) at 0.7 K/ps, under 0.3 GPa, and another, PET-MAD, annealed them. VASP, in r²SCAN+rVV10 without spin, then relaxed each glass's atoms and volume at 0 K. The melts were cooled under a load, which was chosen to bring six trial glasses near their measured densities. So fast a quench leaves more disorder than a real glass has, and the composition may really crystallise or unmix.", "cell": "Number 4 of 6. One cell's values scatter about the glass's.", "atoms_in_the_cell": {"Ge": 21, "In": 20, "P": 12, "Se": 47}, "structure": {"method": "A learned potential's quench, last relaxed in r²SCAN+rVV10 by our DFT code.", "cubic_cell_side_angstrom": 13.755, "positions_angstrom": {"Ge": [[10.34, 12.91, 6.74], [2.53, 10.17, 3.64], [0.18, 3.57, 2.79], [2.54, 4.57, 13.0], [6.08, 12.7, 0.28], [10.25, 8.68, 9.57], [10.63, 4.19, 1.83], [2.72, 11.57, 11.02], [7.13, 3.38, 8.35], [5.07, 10.34, 0.81], [12.3, 1.25, 12.82], [6.32, 5.15, 9.93], [0.98, 0.64, 2.55], [3.92, 4.61, 9.64], [12.68, 11.14, 0.83], [7.13, 7.64, 9.92], [7.25, 9.15, 5.8], [8.55, 6.8, 3.8], [3.48, 3.1, 3.96], [7.59, 3.97, 3.95], [12.69, 4.41, 12.14]], "In": [[0.55, 6.99, 3.56], [1.32, 12.3, 0.86], [4.06, 7.8, 11.99], [0.81, 2.42, 6.66], [5.43, 10.98, 8.36], [6.4, 5.53, 0.35], [8.8, 1.51, 1.37], [12.08, 10.26, 4.91], [3.91, 0.78, 8.36], [12.92, 12.21, 10.18], [9.24, 11.37, 2.53], [10.42, 3.08, 5.93], [12.45, 6.44, 10.6], [11.75, 6.58, 6.89], [9.65, 11.53, 12.43], [1.26, 11.9, 7.26], [11.66, 2.4, 9.27], [10.66, 8.25, 13.71], [6.32, 0.09, 5.42], [5.82, 1.59, 11.57]], "P": [[4.14, 9.28, 5.1], [5.88, 9.49, 3.77], [4.09, 2.97, 6.47], [12.9, 5.41, 1.89], [3.01, 4.63, 7.45], [5.19, 6.06, 4.16], [4.01, 6.52, 6.98], [0.26, 5.46, 0.01], [3.43, 7.18, 4.91], [6.28, 7.47, 2.91], [6.06, 5.97, 6.22], [6.14, 3.75, 6.2]], "Se": [[12.61, 8.62, 9.3], [9.27, 9.29, 4.28], [12.18, 10.3, 12.38], [3.58, 11.85, 2.25], [9.24, 6.28, 1.34], [10.82, 0.53, 10.96], [7.08, 3.94, 11.89], [11.23, 5.16, 4.72], [6.72, 1.1, 8.9], [10.92, 12.82, 0.81], [4.63, 0.81, 0.04], [2.97, 10.03, 12.86], [6.44, 3.3, 1.91], [12.14, 11.27, 7.41], [13.75, 2.57, 11.07], [3.45, 2.46, 10.54], [7.79, 13.51, 12.55], [1.74, 2.63, 1.28], [1.38, 4.58, 4.59], [4.8, 12.56, 10.45], [8.73, 1.84, 4.45], [2.37, 6.13, 10.81], [10.92, 12.65, 4.3], [11.94, 9.38, 2.27], [1.76, 8.68, 2.02], [9.47, 7.65, 7.6], [4.9, 8.64, 9.33], [9.47, 3.88, 8.32], [1.23, 0.32, 8.68], [6.61, 7.73, 12.42], [1.69, 10.27, 9.35], [0.8, 11.54, 4.59], [3.92, 12.36, 6.69], [9.13, 10.72, 9.96], [12.61, 1.69, 3.25], [11.98, 1.23, 6.91], [1.4, 13.22, 12.14], [10.76, 3.41, 13.13], [7.16, 13.04, 2.5], [13.6, 8.11, 5.8], [8.53, 9.87, 0.42], [9.87, 7.06, 11.36], [7.48, 11.43, 6.76], [13.44, 7.54, 13.14], [12.88, 4.79, 8.42], [3.81, 6.22, 0.56], [2.42, 0.89, 4.46]]}}, "density": {"method": "The volume that VASP's r²SCAN+rVV10 gave after the learned potential's quench.", "known_error": "It was about 4% under the measured density in 32 chalcogenide glasses and films.", "g_per_cm3": 5.04}, "thermal_conductivity": {"method": "Calculated by the harmonic theory of Allen and Feldman, in r²SCAN+rVV10 without spin, by our plane-wave PAW DFT code. That relaxed the cell's atoms again at its volume, to 0.003 eV/Å, and found its force constants by perturbation theory, at 300 eV and Γ. They were interpolated to 4×4×4 wavevectors. The long-ranged forces of the Born charges are left out in this cell, and the levels there are smeared by 0.05 eV. A mode's diffusivity sums its couplings to the others by the heat flux, and we gave that sum's delta function a Gaussian's standard deviation of 0.42 meV, which is four spacings of the lower half of the modes. The modes have Bose–Einstein statistics, and the structure is frozen at every temperature. Anharmonicity, the long free paths of sound waves, any electrons' heat and a film's interfaces are left out.", "known_error": "It usually reads low, and it failed its check on changes. For about 35 chalcogenide glasses and films at room temperature, it gave a median of about 0.75 of the measured value, and 0.6 to 1.15 for eight in ten. Most bulk selenides read about 0.7, as did Ge₂Sb₂Te₅, the best-measured film, while one laboratory's films and two Te-rich glasses mostly read high. It followed the changes among bulk Ge–Ga–Se glasses, but among like tellurides it did worse than assuming none. Other temperatures are unchecked, and many such glasses soften or crystallise below 600 K.", "cautions": ["Some of these results are doubtful; see the notes after them."], "at_300_k_w_per_m_k": 0.213, "along_x_y_and_z_at_300_k_w_per_m_k": [0.176, 0.233, 0.23], "by_temperature_w_per_m_k": {"100 K": 0.191, "150 K": 0.204, "200 K": 0.209, "250 K": 0.211, "300 K": 0.213, "400 K": 0.214, "500 K": 0.215, "600 K": 0.215}, "notes_on_the_results": {"cautions": ["In this cell, some interpolated modes away from Γ are imaginary, and are left out.", "Its response to a field was very uneven, or off by over 10% by the program's estimate, so it was run again without the field."]}}, "run_times": ["r²SCAN+rVV10 relaxation, perturbation theory with a field and Allen–Feldman sums in our DFT code (100 atoms): 938 s on 16 vCPUs (AMD EPYC).", "r²SCAN+rVV10 relaxation, perturbation theory and Allen–Feldman sums in our DFT code (100 atoms): 618 s on 16 vCPUs (AMD EPYC)."]}